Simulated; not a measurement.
{"formula": "Fr3LiPb4", "space_group": "Cmcm", "property": "relaxed structure and formation energy", "method": {"name": "r²SCAN", "program": "our DFT code", "known_error": "On alloys and other crystals with few anions or none in our tests, it missed measured formation enthalpies by 0.05 eV per atom and volumes by 1.5% on average."}, "notes": ["The values with spin–orbit coupling rest on a further run, with no atom moved. All the others leave it out. In our tests on six compounds, our DFT code and VASP differed by 0.01 eV per atom on average in the coupling's effect on the formation energy.", "The hull is built from a list of measured and predicted phases of these elements, in the same method. Most of those were relaxed by a learned potential and then loosely by DFT, which in a few left the potential's cell as it was.", "A label such as Fr1 counts that element's sites, in the structure's order.", "Our list of phases has no other structure of this formula, so none was compared.", "Nearly all the compounds of Fr from which the hull is built are copies of like elements' compounds, so a missing competing phase is likelier than usual.", "Francium has no stable isotope, so this crystal is radioactive."], "caution": "Some of these results are doubtful; see the notes after them.", "structure": {"cell": {"a": 7.596, "b": 17.251, "c": 10.941}, "sites": [["Fr", "4c", 0, 0.2226, 0.25], ["Fr", "8f", 0, 0.3843, 0.5467], ["Li", "4a", 0, 0, 0], ["Pb", "8f", 0, 0.1599, 0.6108], ["Pb", "8g", 0.2071, 0.9679, 0.25]], "relaxed_in": "r²SCAN", "before_relaxation": {"source": "a guess, made by putting other elements into another crystal's structure, with its cell estimated from like compounds, by learned potentials and a fit to DFT's volumes", "space_group": "Cmcm", "cell": {"a": 7.575, "b": 17.29, "c": 11.084}, "sites": [["Fr", "4c", 0, 0.2291, 0.25], ["Fr", "8f", 0, 0.3865, 0.5462], ["Li", "4a", 0, 0, 0], ["Pb", "8f", 0, 0.1628, 0.6103], ["Pb", "8g", 0.2116, 0.9647, 0.25]]}}, "values": {"formation_energy_eV_per_atom": -0.365, "energy_above_hull_meV_per_atom": 0, "band_gap_eV": 0.68, "gap_is_direct": false, "least_direct_gap_eV": 0.81, "density_g_per_cm3": 6.97, "volume_Å3_per_atom": 44.8, "magnetic_order": "none", "formation_energy_with_spin_orbit_eV_per_atom": -0.395, "band_gap_with_spin_orbit_eV": 0.66, "least_direct_gap_with_spin_orbit_eV": 0.75, "dimensions_of_bonding": 3, "is_polar": false, "nearest_neighbours_Å": {"Li–Pb": 3.01, "Pb–Pb": 3.05, "Fr–Pb": 3.93}, "neighbours": {"Fr1": "10 Pb at 4.09 to 4.78 Å, 6 Fr (2 at 4.28 and 4 at 4.77 Å) and 2 Li at 4.71 Å", "Fr2": "7 Pb at 3.93 to 4.24 Å, 5 Fr at 4.12 to 4.77 Å and 2 Li at 4.32 Å", "Li": "6 Pb (2 at 3.01 and 4 at 3.20 Å) and 4 Fr at 4.32 Å", "Pb1": "1 Li at 3.01 Å, 3 Pb (1 at 3.05 and 2 at 3.11 Å) and 6 Fr at 3.93 to 4.57 Å [1 more Fr at 5.39 Å]", "Pb2": "3 Pb (2 at 3.11 and 1 at 3.15 Å), 2 Li at 3.20 Å and 6 Fr at 4.05 to 4.78 Å [1 more Pb at 4.45 Å]"}, "lowest_mixture_of_other_formulas": [{"formula": "FrPb", "space_group": "I4_1/acd", "share_of_atoms": 0.625, "formation_energy_eV_per_atom": -0.351, "structure_is_by_analogy": true}, {"formula": "Fr4Pb9", "space_group": "P2_1/c", "share_of_atoms": 0.203, "formation_energy_eV_per_atom": -0.3, "structure_is_by_analogy": true}, {"formula": "Li8Pb3", "space_group": "C2/m", "share_of_atoms": 0.172, "formation_energy_eV_per_atom": -0.395, "structure_is_from": "the Materials Project"}], "energy_above_that_mixture_meV_per_atom": -17}, "notes_on_the_results": {"notes": ["DFT reaches this structure both by itself and after a learned potential has taken the relaxation's first steps. No distortion of lower symmetry was looked for, except any that an order of spins or orbitals brings, so the crystal may be unstable against one.", "With a gap as narrow as this crystal's, r²SCAN can put the wrong valley lowest, as it does in Ge.", "The formation energy is relative to bcc Fr (a calculated form, as the solid has never been made), bcc Li and fcc Pb.", "The relaxed crystal is itself among the listed phases, one built by analogy with a form of Cs₃LiPb₄.", "No moments survive from a start with parallel spins.", "The band gap is indirect, from a point near k = (0.43, 0.03, 0.04) to the zone-boundary point k = (0, 1, 0). The least direct gap lies at the zone-boundary point k = (0, 1, 0). Here k is in the reciprocal axes of the conventional cell.", "Spin–orbit coupling changes the gap by at most a third, and on average narrows the direct gaps by under a third of the least one, so the bands are taken not to be inverted by it.", "Spin–orbit coupling narrows the gap in r²SCAN little, if at all. In our tests on such compounds of Pb, Bi or Po, that gap was typically 20 to 30% narrower than HSE06's, which may itself be too wide."]}, "run_times": {"relaxation_and_ground_state": ["The learned potential PET-MAD, first guess at the structure, which DFT may not use (16 atoms): 12 s on 4 vCPUs (Intel Xeon).", "Our DFT code, r²SCAN single point, 3 runs (16 atoms): from 51 s (24 k-points) to 3.6 min (18 k-points, spin-polarised) on 4 vCPUs (Intel Xeon), summing to 7.5 min.", "Our DFT code, r²SCAN relaxation, 5 runs (16 atoms): from 34 s (18 k-points, 4 steps) to 2.5 min (36 k-points, 8 steps) on 16 vCPUs, summing to 7.3 min.", "Our DFT code, r²SCAN single point with band energies, 3 runs (16 atoms, 45 k-points): from 27 s (bands at 10 k-points) to 47 s (bands at 46 k-points) on 16 vCPUs (Intel Xeon), summing to 1.7 min.", "Our DFT code, r²SCAN+SOC single point with band energies, 2 runs (16 atoms, 24 k-points): 2.9 min (bands at 11 k-points) and 37 min (with a search for the band edges over many further k-points) on 16 vCPUs (Intel Xeon).", "Together these used 14 vCPU-hours."]}}